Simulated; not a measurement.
{"formula": "Cs2Co(SO4)2·6H2O", "space_group": "P2_1/c", "property": "effective masses", "method": {"name": "r²SCAN+U without spin–orbit coupling or phonons, as the bare bands' conductivity masses, averaged over each edge's carriers at 300 K", "program": "The DFT code and BoltzTraP2 26.3.1"}, "notes": ["A carrier's mass is the harmonic mean over directions.", "The distance to the next band is the least at one k-point, among the states within 0.1 eV of the edge.", "A density-of-states mass is that of one band with both spins which would hold as many carriers.", "The moments are held in their order, which a real crystal may have lost at 300 K. Another order, even of nearly the same energy, can halve or double a heavy mass.", "Values are capped at 50 mₑ. A heavier mass is only rough, and the interpolation's noise can make it far too light.", "These masses can depend strongly on the U, and with the same U two codes differed by a quarter in one of our tests. Real carriers in such a crystal may hop as small polarons, which are left out.", "Coordinates of k are in the reciprocal axes of the conventional cell.", "The remaining notes are on the crystal's structure and ground state.", "In our tests on oxides, the gap in r²SCAN with a U missed measured ones by 0.5 eV on average, and was about as often too wide as too narrow.", "r²SCAN+U can choose the wrong magnetic order, or give one to a crystal that really has none."], "caution": "Some of these results are doubtful; see the notes after them.", "structure": {"cell": {"a": 6.371, "b": 12.794, "c": 9.305, "beta": 106.88}, "sites": [["Cs", "4e", 0.3519, 0.1464, 0.6321], ["Co", "2a", 0, 0, 0], ["H", "4e", 0.0248, 0.6835, 0.6523], ["H", "4e", 0.0779, 0.5962, 0.7759], ["H", "4e", 0.0844, 0.1285, 0.2385], ["H", "4e", 0.3118, 0.6406, 0.5214], ["H", "4e", 0.3155, 0.0972, 0.2151], ["H", "4e", 0.3335, 0.5628, 0.399], ["S", "4e", 0.2611, 0.6444, 0.1018], ["O", "4e", 0.0023, 0.1097, 0.8297], ["O", "4e", 0.0613, 0.6817, 0.1387], ["O", "4e", 0.16, 0.1112, 0.1638], ["O", "4e", 0.1999, 0.5779, 0.9663], ["O", "4e", 0.2949, 0.5663, 0.4935], ["O", "4e", 0.3906, 0.7355, 0.0782], ["O", "4e", 0.3985, 0.5819, 0.2299]], "relaxed_in": "r²SCAN+U (U = 2.3 eV on Co)", "starting_structure": "a calculated one from the Materials Project"}, "values": {"electron_mass_mₑ": "over 50", "electron_masses_by_direction_mₑ": {"at 2° from c": "over 50", "along b": "over 50", "at 2° from the normal to the bc plane": "over 50"}, "electron_density_of_states_mass_mₑ": 22, "effective_density_of_conduction_states_at_300_K_per_cm3": 2.6e+21, "conduction_bottom_at": "zone-boundary point k = (0.5, 0, 0)", "distance_to_the_next_conduction_band_of_its_spin_eV": 0.0, "distance_to_the_conduction_bottom_of_the_other_spin_eV": 1.01, "hole_mass_mₑ": "over 50", "hole_masses_by_direction_mₑ": {"along c": "over 50", "normal to the bc plane": "over 50", "along b": "over 50"}, "hole_density_of_states_mass_mₑ": 17, "effective_density_of_valence_states_at_300_K_per_cm3": 1.7e+21, "valence_top_at": "zone-boundary point k = (0.5, 0, 0)", "distance_to_the_next_valence_band_of_its_spin_eV": 0.0, "distance_to_the_valence_top_of_the_other_spin_eV": 0.35}, "ground_state": {"method": "r²SCAN+U", "program": "dft", "energy_above_hull_meV_per_atom": 0, "magnetic_order": "ferromagnetic", "kind_of_order_is_decided_in_this_method": false}, "notes_on_the_results": {"notes": ["Electrons, whose edge lies at the zone-boundary point k = (0.5, 0, 0): 4700 mₑ at 2° from c, 16000 along b and 23000 at 2° from the normal to the bc plane, with a harmonic mean of 9400. Their density-of-states mass, that of one band with both spins which would hold as many carriers as all their valleys do, is 21.9 mₑ. Two bands of one spin meet at the edge, to within 5 meV. The other spin's edge lies about 1.01 eV higher.", "Holes, whose edge lies at the zone-boundary point k = (0.5, 0, 0): 70 mₑ along c, 720 normal to the bc plane and 3100 along b, with a harmonic mean of 190. Their density-of-states mass, that of one band with both spins which would hold as many carriers as all their valleys do, is 16.8 mₑ. Two bands of one spin meet at the edge, to within 5 meV. The other spin's edge lies about 0.35 eV lower.", "HSE06 puts the conduction bottom at zone-boundary point k = (0.5, 0.5, −0.5), so the electrons' masses may differ from these.", "HSE06 puts the valence top at zone-boundary point k = (0.5, 0.5, −0.5), so the holes' masses may differ from these.", "A check of the slopes at some points suggests that the interpolation makes the electrons about 13% too heavy.", "The remaining notes are on the crystal's structure and ground state.", "The magnetic order is undecided, since the lowest states are too close to rank with confidence."], "on_the_method": {"known_error": "We have no test on magnets or on bands as narrow as its electrons' and holes', whose masses depend strongly on the functional and the U, and whose real carriers often hop as small polarons."}}, "run_times": {"this_property": ["r²SCAN+U single point with band energies, 5 runs (62 atoms, 63 k-points, spin-polarised): from 47 s (bands at 2 k-points) to 4.4 min (bands at 320 k-points) on 16 vCPUs (AMD EPYC), summing to 11 min.", "BoltzTraP2, band interpolation and Boltzmann transport (62 atoms, 8 bands, 32 irreducible k-points): 2 s on 4 vCPUs (AMD EPYC).", "Together these used 2.9 vCPU-hours."]}}